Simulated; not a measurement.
{"formula": "La3Ni2RhSn3", "space_group": "P-62m", "property": "band gap", "method": {"name": "HSE06, without phonons or spin–orbit coupling", "program": "dft", "known_error": "In our tests HSE06 closed several narrow gaps, of up to 0.3 eV, and an optical one of 0.75 eV. A zero can also be false where the real crystal has a lower symmetry."}, "structure": {"cell": {"a": 7.47, "c": 4.191}, "sites": [["La", "3f", 0.4181, 0, 0], ["Ni", "2d", "1/3", "2/3", 0.5], ["Rh", "1a", 0, 0, 0], ["Sn", "3g", 0.7514, 0, 0.5]], "relaxed_in": "r²SCAN", "starting_structure": "a calculated one from the Open Quantum Materials Database"}, "values": {"band_gap_eV": 0.0, "band_gap_with_spin_orbit_eV": null}, "ground_state": {"method": "r²SCAN", "program": "dft", "energy_above_hull_meV_per_atom": 13, "band_gap_eV": 0.0, "band_gap_with_spin_orbit_eV": 0.0, "magnetic_order": "none"}, "notes_on_the_results": {"notes": ["HSE06 with spin–orbit coupling wasn't run, since so plain a metal would have no gap with it either."]}, "run_times": {"this_property": ["HSE06 single point with band energies (9 atoms, 112 k-points, bands at 7 k-points): 44 s on 16 vCPUs (AMD EPYC)."]}}